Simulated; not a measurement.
{"formula": "Co5Ni3", "space_group": "I-4m2", "property": "magnetocrystalline anisotropy and orbital moments", "method": {"name": "r²SCAN with spin–orbit coupling, in the projected form, by second variation, summed by tetrahedra, without the spins' canting", "program": "dft", "known_error": "On 20 ferromagnetic metals in our tests, given their measured structures and orders, it had the measured easy direction for 16 and the anisotropy constant within a factor of two for 10, but another order can reverse its sign. r²SCAN has no unique form for spins that can tilt. On 60 random magnets with small cells, in the DFT code but with smearing, older PAW data and coarser k-meshes, the spin–orbit part in its multicollinear form, which we trust less, differed from the projected form's by a median of 21%, and had the other sign for 6."}, "notes": ["The anisotropy is for 0 K, and includes the dipolar energy. We haven't tested the orbital moments against measurements.", "An element's sites are numbered as they come in the structure.", "The remaining notes are on the crystal's structure and ground state.", "r²SCAN puts the magnetic metals Cr, Fe and Co too low in energy beside many of their compounds, so one that has been made can seem unstable, most of all where that element is among its competing phases.", "r²SCAN can give a metal moments that are too large, or that the real one lacks, and can choose the wrong order."], "caution": "Some of these results are doubtful; see the notes after them.", "values": {"anisotropy_constant_MJ_per_m3": -0.097, "anisotropy_energy_meV_per_magnetic_atom": -0.0065, "easy_plane_at_right_angles_to": "c", "direction_is_clear_of_the_k_point_error": true, "field_that_turns_it_out_of_the_plane_T": 0.16, "spin_magnetisation_T": 1.55, "orbital_moments_μB": {"spins along c": {"Co1": 0.078, "Co2": 0.079, "Co3": 0.076, "Ni1": 0.038, "Ni2": 0.035}, "spins along a": {"Co1": 0.08, "Co2": 0.076, "Co3": 0.075, "Ni1": 0.048, "Ni2": 0.039}}}, "structure": {"cell": {"a": 3.531, "c": 13.666}, "sites": [["Co", "2a", 0, 0, 0], ["Co", "4e", 0, 0, 0.2506], ["Co", "4f", 0, 0.5, 0.1247], ["Ni", "2b", 0, 0, 0.5], ["Ni", "4f", 0, 0.5, 0.6232]], "relaxed_in": "r²SCAN", "starting_structure": "a calculated one from the Alexandria database"}, "ground_state": {"method": "r²SCAN", "program": "dft", "energy_above_hull_meV_per_atom": 16, "magnetic_order": "ferromagnetic"}, "notes_on_the_results": {"notes": ["Spin–orbit coupling is added to the collinear state by second variation. In r²SCAN the spin moments within atomic spheres are Co1 2.02, Co2 1.97, Co3 2.01, Ni1 0.75, Ni2 0.71 μB. The magnetic atoms are taken to be those of Co1, Co2, Co3, Ni1 and Ni2.", "The spins lie in the plane at right angles to c. Along c they cost 0.0065 meV per magnetic atom more, so K = −0.097 MJ/m³, to within about 0.013 from the k-points and how they are summed.", "In meV per magnetic atom, the energy along a less that along c is made of −0.0086 from spin–orbit coupling in second variation with smearing, +0.0012 from removing the smearing and +0.0009 from the dipolar fields between the atoms (without a sample's shape). Half the change in each element's spin–orbit energy is Co +0.0389, Ni −0.0475. That splits what two elements cause together equally between them, and would add up to the first part if second order were exact.", "Orbital moments are means over a site's atoms, projected on orthogonalised (Löwdin) atomic orbitals, in second variation, and positive where parallel to the atom's spin.", "As a magnet it has no easy axis, and so no magnetic hardness.", "The elements' parts nearly cancel, so second variation may be far off a self-consistent result.", "The dipolar part is summed over the spin density of the run without spin–orbit coupling. It leaves out each atom's field on itself, taking an atom to be all the points that lie nearest to it.", "In its projected form, r²SCAN sees the spin density only along the direction that is being tested, so a tilt of the spins away from that direction has no exchange field. Symmetry lets the spins cant when they lie along some of these directions. The projected form leaves out the energy of that canting, which can exceed the whole anisotropy, and reverse its sign.", "The finest k-mesh has 4,096 points. The directions' energies are summed on it by tetrahedra, which have no smearing but converge more slowly with the k-mesh. The density, the spin and orbital moments and the elements' shares have a Gaussian smearing of 0.1 eV. The PAW data and the cutoff, of 561 eV, are the defaults of the DFT code."]}, "run_times": {"this_property": ["r²SCAN single point (8 atoms, 512 k-points, spin-polarised): 58 s on 4 vCPUs (Intel Xeon).", "NumPy and SciPy, dipolar sum over the spin density: 6 s on 4 vCPUs (Intel Xeon).", "r²SCAN single point with force-theorem magnetic anisotropy, continued from the converged state, 2 runs (8 atoms, 512 k-points, spin-polarised): 1.9 min and 9.0 min (4,096-point k-mesh for the non-self-consistent bands) on 4 vCPUs (Intel Xeon).", "Together these used 48 vCPU-minutes."]}}